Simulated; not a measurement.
{"material": "amorphous SiO₂/largely crystalline HfO₂ with an oxide layer of 75% Tc and 25% B", "family": "dipole layers between amorphous silica and largely crystalline hafnia", "design": {"dopant": "B", "codopant": "Tc", "share": 75}, "added_cations_1e14_per_cm2": {"B": 1.81, "Tc": 5.44}, "method": "Learned potentials made this structure. NEP89 quenched the two films, and PET-MAD relaxed them, and then, with every mass set to 25 u, melted the middle of the stack at 5000 K, held it at 3200 K for 4.5 ps, cooled it to 1400 K in 9 ps and then to 100 K, and relaxed it. r²SCAN at 500 eV (PAW, Γ point, dipole correction) then relaxed it for up to 12 steps, towards 0.12 eV/Å. Atoms tagged 0 stayed where the potentials put them, and those tagged 2 moved as one body. The undoped stacks' and crystalline oxides' values were calculated beforehand in the DFT code, with the same PAW files. A threshold shift is the vacuum step of a blank, which is the same stack with a layer of HfO₂, less this stack's. In trials with Tc alone, no chain of bonds joined the silica to the hafnia in 8 of 11 cells. The shift of such a cell is that of two separate faces with the oxide between them, and not of a bonded gate stack.", "check_against_measurements": "This method missed its check: for six elements, differences between mean shifts were 0.32 V off, where 0.25 was allowed and predicting no change gives 0.44. That supports a large change's direction, and not its size. The other quantities are unchecked. No measured shift was compared for B. No measured shift was compared for Tc.", "limits": "There is no silicon channel, gate metal or fixed charge, and the layer was put at the interface by hand. The potentials have no explicit long-range electrostatics. PET-MAD's energies favour large dipoles more than r²SCAN's do, so it probably exaggerates differences between layers. The slab's free faces can set its gap. The melt's height is fixed by an assumed volume for each oxide, which the added thickness mostly repeats.", "note": "This is one small glass. Its step scatters from glass to glass by 0.6 to 1.2 V, depending on the layer, so only the mean of many is a prediction. A state's shares are as the DFT code divides it among the atoms, and another division would give other shares.", "zero_of_the_shifts": "The blank only adds HfO₂ to HfO₂, which should shift nothing, yet its vacuum step lies 0.26 ± 0.05 V from that of the stack with no layer, for an unknown cause. So the zero of these shifts is unsure by about that much, and those from the blank were mostly more negative than the measured ones.", "left_out_of_the_mean_because": "the gap was under 0.2 eV", "r2SCAN": {"vacuum_step_hafnia_less_silica_eV": -1.78, "slab_gap_eV": 0.033, "highest_filled_state_shares": {"Si": 0.05, "O": 0.94, "Hf": 0.0, "Tc": 0.01, "B": 0.0}, "lowest_empty_state_shares": {"Si": 0.0, "O": 0.46, "Hf": 0.03, "Tc": 0.51, "B": 0.0}, "threshold_shift_V": -0.132, "largest_force_left_eV_per_angstrom": 0.414, "dopants": {"B": {"effective_coordination_number": 2.99, "oxygen_bond_angstrom": 1.37, "share_of_its_oxygens_on_Si": 0.6, "share_of_its_oxygens_on_Hf": 0.2}, "Tc": {"effective_coordination_number": 3.97, "oxygen_bond_angstrom": 1.736, "share_of_its_oxygens_on_Si": 0.15, "share_of_its_oxygens_on_Hf": 0.46}}, "Si_O_Si_bridges": 44, "oxygens_on_one_Si": 8, "O_O_bonds": 0}, "structure_from_the_learned_potentials": {"cell_angstrom": [10.5, 10.5, 32.0], "elements": "Si Si O O O O Si Si O Si Si Si O O Si O O O O O Si Si Si O Si Si O O Si Si O Si O O O O O Si Si O O O O O O O O O O O Si O Si O O O Si O O O Si O O O O O O O O Si Si O O O O O O O O Hf Hf O Hf Hf O O Hf O O Hf Hf O O O Hf O O O O O O O Hf O O Hf Hf Hf Hf O O Hf Hf O O O Hf Hf O O O O O O Hf O O Hf Hf O O O O Hf O O Hf O O O Hf O Hf O Tc O O O O Tc O O O O O O O O O Tc O Tc O O B O O O O Tc O B Tc O O O", "tags": "01010001011101111101010101100000111011110001101110110101101000011001101012222211222222211221121212121111111222211221222111212212121221111122111111111111111111111111111111111111", "positions_angstrom": [[0.085, 1.847, 6.564], [1.114, 8.295, 9.681], [5.733, 1.923, 9.226], [9.82, 3.069, 10.488], [9.48, 2.924, 5.932], [9.494, 8.159, 6.504], [8.336, 3.964, 6.559], [10.482, 10.051, 11.88], [6.788, 7.422, 6.274], [9.142, 2.301, 11.773], [7.024, 1.242, 9.951], [5.078, 6.719, 10.972], [6.843, 3.628, 5.985], [1.783, 7.144, 12.483], [1.475, 8.228, 13.643], [8.973, 3.55, 12.772], [7.36, 5.536, 12.967], [9.058, 9.674, 11.263], [8.656, 5.58, 6.455], [5.267, 5.514, 14.457], [0.212, 9.227, 6.855], [8.709, 5.085, 12.266], [4.4, 2.756, 8.831], [7.09, 0.141, 17.14], [8.275, 7.118, 6.936], [7.666, 6.595, 9.984], [1.14, 9.487, 10.844], [4.267, 8.167, 5.492], [3.259, 9.254, 6.243], [3.869, 7.798, 8.611], [1.657, 8.867, 6.131], [5.261, 3.991, 6.246], [7.603, 1.842, 11.39], [1.538, 4.775, 11.287], [0.278, 9.254, 13.268], [4.216, 2.88, 5.621], [6.181, 5.94, 10.044], [5.416, 10.38, 13.328], [6.351, 6.59, 13.694], [3.489, 3.378, 9.985], [1.594, 2.156, 6.015], [10.28, 0.24, 6.368], [2.362, 7.375, 9.039], [4.644, 7.97, 10.022], [5.812, 10.058, 19.547], [8.092, 7.309, 8.556], [8.342, 1.395, 9.059], [10.215, 1.149, 12.21], [6.696, 10.18, 10.188], [3.715, 9.208, 7.813], [7.489, 9.372, 11.353], [8.579, 5.415, 10.641], [5.203, 6.975, 6.171], [7.03, 7.541, 14.714], [8.313, 3.641, 8.14], [8.746, 9.921, 19.279], [0.786, 6.182, 11.65], [0.012, 2.103, 8.165], [0.28, 7.058, 10.359], [4.516, 6.73, 7.611], [3.172, 1.799, 6.292], [5.078, 5.465, 5.546], [3.427, 1.845, 7.903], [10.05, 5.904, 12.655], [5.543, 5.293, 17.283], [3.462, 0.288, 5.735], [4.916, 3.97, 7.858], [9.086, 1.734, 16.334], [2.403, 1.294, 14.071], [9.313, 2.744, 9.033], [3.094, 4.311, 11.235], [0.502, 9.185, 8.473], [5.728, 2.538, 21.91], [4.357, 4.316, 24.695], [1.881, 2.56, 26.453], [4.69, 6.065, 26.506], [9.94, 2.558, 26.507], [1.881, 6.063, 26.453], [2.707, 6.034, 22.846], [7.065, 7.96, 22.374], [3.247, 9.562, 24.98], [7.13, 9.564, 26.451], [5.835, 7.811, 26.081], [0.583, 4.308, 26.082], [4.357, 0.813, 24.696], [1.829, 7.813, 24.494], [0.582, 7.809, 26.081], [1.998, 6.682, 17.129], [4.486, 3.221, 15.903], [0.586, 0.808, 26.082], [8.498, 9.561, 24.979], [9.798, 2.641, 18.799], [10.272, 5.886, 19.288], [9.61, 0.81, 24.695], [1.839, 7.888, 22.424], [7.08, 7.809, 24.494], [1.98, 3.909, 18.317], [1.881, 9.56, 26.453], [7.047, 8.078, 17.989], [7.131, 6.064, 26.454], [3.043, 0.607, 20.678], [8.35, 9.573, 22.709], [9.516, 2.692, 21.099], [7.287, 3.017, 18.136], [2.774, 2.492, 22.936], [9.729, 9.296, 21.15], [1.828, 4.184, 22.385], [3.246, 6.065, 24.98], [5.832, 0.811, 26.082], [4.689, 9.561, 26.506], [7.127, 2.56, 26.451], [1.719, 0.806, 22.214], [0.782, 5.304, 17.804], [9.94, 6.059, 26.504], [1.83, 4.312, 24.496], [1.981, 1.194, 18.3], [8.496, 2.558, 24.981], [8.497, 6.06, 24.979], [4.687, 2.565, 26.508], [5.847, 9.888, 22.19], [10.39, 4.5, 21.946], [0.877, 9.316, 19.662], [9.607, 4.307, 24.696], [8.161, 4.267, 20.517], [3.247, 2.564, 24.979], [7.079, 0.811, 24.495], [0.686, 9.552, 22.604], [5.832, 4.313, 26.083], [2.828, 2.685, 19.58], [7.077, 4.313, 24.497], [3.176, 7.542, 20.849], [1.83, 0.814, 24.495], [9.608, 7.81, 24.692], [4.347, 9.443, 20.929], [5.206, 1.495, 13.596], [3.491, 8.014, 15.838], [6.38, 3.203, 20.152], [1.266, 2.655, 21.01], [4.358, 7.813, 24.693], [9.94, 9.559, 26.506], [6.953, 1.119, 22.377], [1.291, 9.486, 16.939], [9.213, 5.957, 21.028], [10.28, 0.795, 21.261], [1.913, 9.952, 18.42], [0.16, 7.391, 21.525], [3.462, 9.265, 18.67], [6.819, 9.816, 12.765], [8.576, 2.361, 22.852], [8.853, 2.998, 17.387], [4.956, 9.527, 14.648], [9.708, 4.446, 16.766], [3.165, 9.52, 22.716], [7.495, 7.801, 11.049], [5.447, 5.243, 20.076], [5.402, 7.192, 12.485], [2.447, 1.377, 11.393], [7.234, 3.764, 15.716], [5.497, 7.639, 21.116], [4.398, 6.008, 21.236], [4.717, 2.676, 19.234], [3.4, 1.565, 12.765], [5.218, 5.687, 22.653], [4.237, 10.429, 12.158], [3.771, 8.871, 14.792], [8.184, 6.298, 22.81], [1.262, 7.43, 15.046], [3.881, 5.677, 11.128], [3.141, 4.565, 20.833], [5.652, 4.426, 15.853], [2.812, 9.092, 13.854], [2.258, 7.395, 16.007], [7.187, 9.661, 18.493], [8.247, 7.813, 20.742], [3.567, 3.431, 12.551], [7.718, 1.652, 20.535]]}, "structure_after_r2SCAN": {"cell_angstrom": [10.5, 10.5, 32.0], "elements": "Si Si O O O O Si Si O Si Si Si O O Si O O O O O Si Si Si O Si Si O O Si Si O Si O O O O O Si Si O O O O O O O O O O O Si O Si O O O Si O O O Si O O O O O O O O Si Si O O O O O O O O Hf Hf O Hf Hf O O Hf O O Hf Hf O O O Hf O O O O O O O Hf O O Hf Hf Hf Hf O O Hf Hf O O O Hf Hf O O O O O O Hf O O Hf Hf O O O O Hf O O Hf O O O Hf O Hf O Tc O O O O Tc O O O O O O O O O Tc O Tc O O B O O O O Tc O B Tc O O O", "tags": "01010001011101111101010101100000111011110001101110110101101000011001101012222211222222211221121212121111111222211221222111212212121221111122111111111111111111111111111111111111", "positions_angstrom": [[0.085, 1.847, 6.564], [1.153, 8.333, 9.691], [5.733, 1.923, 9.226], [9.821, 3.129, 10.471], [9.48, 2.924, 5.932], [9.494, 8.159, 6.504], [8.336, 3.964, 6.559], [10.62, 10.142, 11.875], [6.788, 7.422, 6.274], [9.157, 2.371, 11.764], [7.03, 1.273, 9.975], [5.096, 6.758, 10.938], [6.843, 3.628, 5.985], [1.824, 7.157, 12.686], [1.69, 8.386, 13.722], [9.002, 3.607, 12.778], [7.41, 5.602, 13.032], [9.19, 9.636, 11.35], [8.656, 5.58, 6.455], [5.25, 5.446, 14.46], [0.212, 9.227, 6.855], [8.746, 5.15, 12.304], [4.4, 2.756, 8.831], [7.095, 0.91, 17.544], [8.275, 7.118, 6.936], [7.702, 6.642, 10.008], [1.238, 9.56, 10.807], [4.267, 8.167, 5.492], [3.259, 9.254, 6.243], [3.869, 7.798, 8.611], [1.657, 8.867, 6.131], [5.261, 3.991, 6.246], [7.608, 1.921, 11.396], [1.57, 4.831, 11.379], [0.568, 9.47, 13.286], [4.216, 2.88, 5.621], [6.226, 5.973, 10.064], [5.636, 10.58, 13.396], [6.302, 6.578, 13.702], [3.498, 3.341, 10.033], [1.594, 2.156, 6.015], [10.28, 0.24, 6.368], [2.362, 7.375, 9.039], [4.675, 8.015, 10.0], [5.894, 10.849, 19.971], [8.092, 7.309, 8.556], [8.354, 1.397, 9.086], [10.238, 1.222, 12.169], [6.778, 10.209, 10.266], [3.715, 9.208, 7.813], [7.606, 9.412, 11.41], [8.622, 5.482, 10.687], [5.203, 6.975, 6.171], [6.832, 7.513, 14.83], [8.313, 3.641, 8.14], [8.778, 11.005, 19.717], [0.843, 6.25, 11.771], [0.012, 2.103, 8.165], [0.361, 7.135, 10.482], [4.516, 6.73, 7.611], [3.172, 1.799, 6.292], [5.078, 5.465, 5.546], [3.427, 1.845, 7.903], [10.076, 5.961, 12.729], [5.385, 5.846, 17.313], [3.462, 0.288, 5.735], [4.916, 3.97, 7.858], [9.177, 2.514, 17.015], [2.804, 1.518, 14.374], [9.313, 2.744, 9.033], [3.121, 4.37, 11.221], [0.502, 9.185, 8.473], [5.732, 3.661, 22.387], [4.36, 5.436, 25.184], [1.884, 3.681, 26.941], [4.693, 7.186, 26.995], [9.943, 3.679, 26.996], [1.884, 7.184, 26.942], [2.739, 7.138, 23.325], [7.102, 9.092, 22.877], [3.25, 10.683, 25.468], [7.133, 10.685, 26.94], [5.838, 8.932, 26.57], [0.586, 5.428, 26.571], [4.36, 1.934, 25.184], [1.832, 8.934, 24.983], [0.585, 8.93, 26.57], [1.875, 7.692, 17.518], [4.766, 3.412, 16.33], [0.589, 1.929, 26.571], [8.501, 10.682, 25.468], [9.794, 3.693, 19.356], [10.214, 6.954, 19.724], [9.613, 1.93, 25.183], [1.854, 8.988, 22.9], [7.083, 8.93, 24.983], [1.897, 4.966, 18.788], [1.884, 10.681, 26.941], [7.31, 8.893, 18.481], [7.134, 7.185, 26.943], [3.043, 1.68, 21.141], [8.376, 10.706, 23.201], [9.506, 3.795, 21.602], [7.288, 3.968, 18.628], [2.793, 3.616, 23.412], [9.749, 10.416, 21.627], [1.824, 5.294, 22.873], [3.249, 7.185, 25.468], [5.835, 1.932, 26.571], [4.692, 10.682, 26.995], [7.13, 3.681, 26.94], [1.748, 1.916, 22.691], [0.678, 6.328, 18.221], [9.943, 7.18, 26.993], [1.833, 5.432, 24.985], [2.003, 2.232, 18.716], [8.5, 3.679, 25.469], [8.5, 7.18, 25.468], [4.69, 3.686, 26.996], [5.86, 11.033, 22.599], [10.396, 5.618, 22.395], [0.873, 10.418, 20.095], [9.61, 5.428, 25.184], [8.118, 5.38, 21.017], [3.25, 3.685, 25.468], [7.082, 1.932, 24.984], [0.718, 10.66, 23.061], [5.835, 5.434, 26.572], [2.775, 3.741, 20.02], [7.08, 5.434, 24.985], [3.161, 8.61, 21.295], [1.833, 1.935, 24.983], [9.611, 8.931, 25.181], [4.352, 10.504, 21.384], [5.454, 1.703, 13.67], [3.493, 8.742, 16.14], [6.378, 4.288, 20.62], [1.276, 3.747, 21.506], [4.361, 8.934, 25.182], [9.943, 10.68, 26.995], [6.948, 2.241, 22.872], [1.39, 10.452, 17.377], [9.208, 7.068, 21.488], [10.29, 1.902, 21.749], [1.945, 10.987, 18.851], [0.168, 8.497, 21.998], [3.488, 10.313, 19.178], [6.984, 9.884, 12.842], [8.585, 3.476, 23.343], [8.866, 3.888, 17.898], [5.136, 9.831, 14.761], [9.671, 5.322, 17.204], [3.192, 10.605, 23.188], [7.53, 7.847, 11.076], [5.387, 6.387, 20.443], [5.401, 7.168, 12.472], [2.471, 1.395, 11.767], [7.393, 4.33, 16.128], [5.446, 8.699, 21.788], [4.364, 7.049, 21.679], [4.673, 3.805, 19.734], [3.613, 1.78, 12.941], [5.186, 6.544, 23.037], [4.454, 10.667, 12.244], [3.942, 9.201, 14.913], [8.204, 7.429, 23.291], [1.399, 7.882, 15.252], [3.871, 5.74, 10.997], [3.092, 5.669, 21.277], [5.722, 4.766, 16.072], [3.151, 9.051, 13.807], [2.27, 8.125, 16.298], [7.283, 10.497, 18.928], [8.237, 8.943, 21.22], [3.674, 3.611, 12.586], [7.704, 2.744, 21.027]]}, "run_times": ["melt and quench of 2 cells with the learned potential PET-MAD, 64 runs (176 atoms): 3,810 to 7,221 s each on 4 vCPUs (AMD EPYC).", "r²SCAN relaxation, 127 runs (176 atoms): 197 to 989 s each on 16 vCPUs (AMD EPYC, Intel Xeon).", "HSE06 single point, 3 runs (176 atoms): 1,290 to 1,454 s each on 16 vCPUs (AMD EPYC, Intel Xeon)."]}